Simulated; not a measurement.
{"material": "HfO2 with Ga on 12.5% of the cation sites and Ta on 12.5% of the cation sites, stress-free", "series": ["Fluorite oxides with 4 Ga on cation sites and 4 Ta on cation sites, in a cell of 32 formula units, stress-free: the host changes", "HfO2 with 4 X on cation sites and 4 Ta on cation sites, in a cell of 32 formula units, stress-free: the element X changes", "HfO2 with n Ga on cation sites and n Ta on cation sites, in a cell of 32 formula units, stress-free: the number n changes"], "method": "Plane-wave PAW DFT in our DFT code, with static nuclei, in a neutral periodic cell of 32 formula units, Hf24Ga4Ta4O64. Structures were searched with the learned potential PET-MAD, which also proposed the steps, and relaxed on r²SCAN+rVV10's forces at the k-point (¼, ¼, ¼). Values in r²SCAN, PBEsol and LDA are each relaxed again in that functional, on its own lattice, and HSE06's are single points on the r²SCAN+rVV10 structures. Energies, gaps and charges are taken on four k-points that include Γ, after a search for lower electronic states, which also tries spin in the main method, and in the others if the gap is narrow. A gap is between the last filled and the first empty level there, a defect's included. The smooth cutoff is centred at 570 eV, or 510 eV in HSE06. The cell's edges are free and its angles held, but for the monoclinic phase's own. The polar phase's long axis is a, its polar and spacer layers alternate along b, and its polar axis is c. Space groups are those of the pure oxides. Each phase was tested for a plateau by relaxing its atoms further, towards 0.001 eV/Å, and then its cell if they moved, and any fall of over 0.5 meV per formula unit was kept. The cations are in one fixed quasi-random arrangement. Coordinations are Hoppe's effective ones, with their weighted bond lengths. The search for the tetragonal phase leans against forms in which Hf and Zr lose their eighth bond, and of two searches for a sevenfold phase, one that keeps it whole is preferred to one that half collapses. Two cells' levels are lined up by the mean electrostatic potential at their O atoms. There is no vibrational, surface or interface energy.", "known_errors": ["The checks against measurements give mean differences, for r²SCAN+rVV10 unless another method is named. Our marks were set beforehand. A value's is in brackets, and changes between compositions or stresses have to be within 50% of their size, with 80% going the right way.", "The polar phase's lattice constants, against measured ones of HfO2 with Ce, Y or Zr and of ZrO2: 0.6% off on 16 values (mark 1%). This met our marks.", "The HSE06 gap, against a film of Hf0.5Zr0.5O2: 6% too high on 1 value (mark 10%). This met our marks.", "The tetragonal phase's energy over the monoclinic's at 0 K, against the heats of that change in hot HfO2 and ZrO2: 28% too high on 2 values (mark 30%); the change is 98% off. This missed our marks.", "Whether the dopants with which one lab found a high remanent polarisation (Y, La, Sr, Ba, Nd, Sm and Er) favour polar over monoclinic HfO2, at 6.25%, more than those with a low one (Al, Ga, In, Mg, Co and Ni): 42 of 42 pairs go the right way. This met our marks. The order within either group wasn't tested.", "Which way HfO2's phases move with more Y, Sr, Ba, Mg or Ce, against experiment: 5 of 6 go the right way. This met our marks. The wrong one is Mg's.", "Other dopants weren't checked, nor the effects of vacancies or strain.", "VASP's r²SCAN+rVV10 differs by 6% on 23 energies (of 36 meV per formula unit on average).", "In undoped crystals, on 33 energies (of 47 meV per formula unit on average), the differences from the RPA are 6% for r²SCAN+rVV10, 33% for r²SCAN, 13% for PBEsol, 35% for LDA and 50% for HSE06.", "A doped cell's stress-free phases are searched twice, the second time harder. So a lower form may remain.", "Another quasi-random arrangement of the dopants changed 84 energies between phases by 24% on average, and 28 meV per formula unit at most."], "doubts": ["Some of these results are doubtful; see the notes after them."], "energy_over_the_polar_phase_meV_per_formula_unit": {"monoclinic (P2₁/c)": {"r²SCAN+rVV10": -47.6, "r²SCAN": -60.1, "PBEsol": -60.9, "LDA": -53.2, "HSE06": -69.7, "methods_agree_on_the_sign": "yes"}, "antipolar orthorhombic (Pbca)": {"r²SCAN+rVV10": 7.9, "r²SCAN": 19.2, "PBEsol": 8.8, "LDA": 3.0, "HSE06": 23.5, "methods_agree_on_the_sign": "yes"}, "tetragonal (P4₂/nmc)": {"r²SCAN+rVV10": 1.4, "r²SCAN": -4.1, "PBEsol": 4.1, "LDA": 4.2, "HSE06": -8.9, "methods_agree_on_the_sign": "no"}, "non-polar orthorhombic (Pbcn)": {"r²SCAN+rVV10": -0.6, "r²SCAN": -35.6, "PBEsol": 3.4, "LDA": 52.8, "HSE06": -56.8, "methods_agree_on_the_sign": "no"}}, "lowest_of_these": {"r²SCAN+rVV10": "monoclinic", "r²SCAN": "monoclinic", "PBEsol": "monoclinic", "LDA": "monoclinic", "HSE06": "monoclinic"}, "r²SCAN+rVV10_over_the_polar_phase_in_two_other_quasi_random_arrangements_searched_once_meV_per_formula_unit": [{"monoclinic": -40.3, "antipolar": 5.7, "tetragonal": 0.7, "Pbcn": -6.4}, {"monoclinic": -40.5, "antipolar": 14.9, "Pbcn": 0.9}], "changes": {"from": "HfO2, stress-free", "the monoclinic (P2₁/c) phase's energy over the polar phase's, in meV per formula unit": {"r²SCAN+rVV10": -3.4, "r²SCAN": 1.6, "PBEsol": -0.1, "LDA": -3.6, "HSE06": -0.4, "methods_agree_on_the_sign": "too close to tell"}, "the antipolar orthorhombic (Pbca) phase's energy over the polar phase's, in meV per formula unit": {"r²SCAN+rVV10": 27.7, "r²SCAN": 35.2, "PBEsol": 25.5, "LDA": 21.6, "HSE06": 36.9, "methods_agree_on_the_sign": "yes"}, "the tetragonal (P4₂/nmc) phase's energy over the polar phase's, in meV per formula unit": {"r²SCAN+rVV10": -79.9, "r²SCAN": -86.8, "PBEsol": -71.2, "LDA": -64.1, "HSE06": -86.1, "methods_agree_on_the_sign": "yes"}, "the non-polar orthorhombic (Pbcn) phase's energy over the polar phase's, in meV per formula unit": {"r²SCAN+rVV10": -66.5, "r²SCAN": -56.0, "PBEsol": -59.2, "LDA": -70.2, "HSE06": -52.7, "methods_agree_on_the_sign": "yes"}, "the polar phase's gap, in eV": {"r²SCAN+rVV10": -0.91, "r²SCAN": -0.73, "PBEsol": -0.81, "LDA": -0.83, "HSE06": -0.91, "methods_agree_on_the_sign": "yes"}, "the polar phase's last filled and first empty levels, in eV": {"HSE06": [0.22, -0.69]}}, "phases": {"polar orthorhombic (Pca2₁)": {"search": "PET-MAD relaxed 51 starts, of which 48 kept this phase, and r²SCAN+rVV10 refined 2.", "r²SCAN+rVV10": {"a_b_c_A": [5.25, 4.961, 5.01], "volume_per_cation_site_A3": 32.62, "by_element": {"Ga": {"coordination": 5.4, "bond_A": 2.008, "bader_charge_e": 2.02}, "Hf": {"coordination": 6.5, "bond_A": 2.116, "bader_charge_e": 2.73}, "Ta": {"coordination": 6.4, "bond_A": 2.032, "bader_charge_e": 3.04}, "O": {"coordination": 3.2, "bond_A": 2.092, "bader_charge_e": -1.34}}, "mean_anion_shifts_from_fluorite_A": {"tetragonal_along_a": 0.392, "polar_along_c": 0.237, "antipolar_along_c": 0.272}, "rms_shift_from_the_pure_phase_A": 0.13}, "r²SCAN": {"a_b_c_A": [5.337, 4.975, 5.035]}, "PBEsol": {"a_b_c_A": [5.246, 4.964, 5.01]}, "LDA": {"a_b_c_A": [5.187, 4.925, 4.966]}, "gap_eV": {"r²SCAN+rVV10": 4.07, "r²SCAN": 4.25, "PBEsol": 3.57, "LDA": 3.54, "HSE06": 5.23}}, "monoclinic (P2₁/c)": {"search": "PET-MAD relaxed 51 starts, of which 51 kept this phase, and r²SCAN+rVV10 refined 2.", "r²SCAN+rVV10": {"a_b_c_A": [5.278, 5.054, 5.09], "angles_deg": [90.0, 90.0, 98.6], "volume_per_cation_site_A3": 33.56, "by_element": {"Ga": {"coordination": 5.3, "bond_A": 1.991, "bader_charge_e": 2.03}, "Hf": {"coordination": 6.6, "bond_A": 2.116, "bader_charge_e": 2.72}, "Ta": {"coordination": 6.4, "bond_A": 2.031, "bader_charge_e": 3.04}, "O": {"coordination": 3.3, "bond_A": 2.093, "bader_charge_e": -1.34}}}, "r²SCAN": {"a_b_c_A": [5.303, 5.071, 5.093], "angles_deg": [90.0, 90.0, 98.6]}, "PBEsol": {"a_b_c_A": [5.274, 5.056, 5.097], "angles_deg": [90.0, 90.0, 98.9]}, "LDA": {"a_b_c_A": [5.217, 5.01, 5.063], "angles_deg": [90.0, 90.0, 98.9]}, "gap_eV": {"r²SCAN+rVV10": 3.85, "r²SCAN": 3.9, "PBEsol": 3.31, "LDA": 3.26, "HSE06": 4.96}, "last_filled_and_first_empty_levels'_shifts_from_the_polar_phase_eV": {"HSE06": [0.01, -0.26]}}, "antipolar orthorhombic (Pbca)": {"search": "PET-MAD relaxed 51 starts, of which 51 kept this phase, and r²SCAN+rVV10 refined 2.", "r²SCAN+rVV10": {"a_b_c_A": [5.168, 4.945, 5.011], "volume_per_cation_site_A3": 32.01, "by_element": {"Ga": {"coordination": 5.8, "bond_A": 2.05, "bader_charge_e": 2.02}, "Hf": {"coordination": 6.8, "bond_A": 2.127, "bader_charge_e": 2.73}, "Ta": {"coordination": 6.7, "bond_A": 2.045, "bader_charge_e": 3.04}, "O": {"coordination": 3.4, "bond_A": 2.105, "bader_charge_e": -1.34}}}, "r²SCAN": {"a_b_c_A": [5.178, 4.96, 5.026]}, "PBEsol": {"a_b_c_A": [5.171, 4.946, 5.01]}, "LDA": {"a_b_c_A": [5.128, 4.905, 4.965]}, "gap_eV": {"r²SCAN+rVV10": 4.04, "r²SCAN": 4.03, "PBEsol": 3.52, "LDA": 3.52, "HSE06": 5.17}, "last_filled_and_first_empty_levels'_shifts_from_the_polar_phase_eV": {"HSE06": [-0.09, -0.16]}}, "tetragonal (P4₂/nmc)": {"search": "PET-MAD relaxed 83 starts, of which 79 kept this phase, and r²SCAN+rVV10 refined 7.", "r²SCAN+rVV10": {"a_b_c_A": [5.267, 5.011, 5.008], "volume_per_cation_site_A3": 33.04, "by_element": {"Ga": {"coordination": 4.5, "bond_A": 1.913, "bader_charge_e": 2.02}, "Hf": {"coordination": 6.2, "bond_A": 2.111, "bader_charge_e": 2.73}, "Ta": {"coordination": 5.6, "bond_A": 1.987, "bader_charge_e": 3.03}, "O": {"coordination": 2.9, "bond_A": 2.068, "bader_charge_e": -1.34}}, "rms_shift_from_the_pure_phase_A": 0.3, "share_of_Hf_and_Zr_with_eight_bonds_of_those_that_vacancies_allow": 0.46}, "r²SCAN": {"a_b_c_A": [5.309, 5.027, 5.015]}, "PBEsol": {"a_b_c_A": [5.261, 5.014, 5.01]}, "LDA": {"a_b_c_A": [5.143, 4.989, 4.963]}, "gap_eV": {"r²SCAN+rVV10": 4.29, "r²SCAN": 4.39, "PBEsol": 3.77, "LDA": 3.71, "HSE06": 5.45}, "last_filled_and_first_empty_levels'_shifts_from_the_polar_phase_eV": {"HSE06": [-0.2, 0.01]}}, "non-polar orthorhombic (Pbcn)": {"search": "PET-MAD relaxed 51 starts, of which 51 kept this phase, and r²SCAN+rVV10 refined 2.", "r²SCAN+rVV10": {"a_b_c_A": [5.673, 4.842, 5.137], "volume_per_cation_site_A3": 35.28, "by_element": {"Ga": {"coordination": 5.6, "bond_A": 2.003, "bader_charge_e": 2.04}, "Hf": {"coordination": 5.8, "bond_A": 2.074, "bader_charge_e": 2.74}, "Ta": {"coordination": 5.7, "bond_A": 1.982, "bader_charge_e": 3.05}, "O": {"coordination": 2.9, "bond_A": 2.051, "bader_charge_e": -1.34}}}, "r²SCAN": {"a_b_c_A": [5.7, 4.847, 5.154]}, "PBEsol": {"a_b_c_A": [5.677, 4.849, 5.136]}, "LDA": {"a_b_c_A": [5.6, 4.828, 5.082]}, "gap_eV": {"r²SCAN+rVV10": 4.21, "r²SCAN": 4.19, "PBEsol": 3.66, "LDA": 3.7, "HSE06": 5.35}, "last_filled_and_first_empty_levels'_shifts_from_the_polar_phase_eV": {"HSE06": [-0.29, -0.17]}}}, "r²SCAN+rVV10_structure_of_the_polar_phase": {"cell_A": [[10.499, 0.0, 0.0], [0.0, 9.921, 0.0], [0.0, 0.0, 10.021]], "fractional_positions": {"Ga": "0.0265 0.9973 0.0106; 0.4808 0.2589 0.2665; 0.5297 0.4953 0.5067; 0.7784 0.7602 0.0080", "Hf": "0.0162 0.0097 0.4974; 0.9890 0.2365 0.2456; 0.9841 0.2345 0.7525; 0.0121 0.5081 0.0023; 0.0101 0.5068 0.5014; 0.9828 0.7449 0.2476; 0.9781 0.7497 0.7565; 0.2417 0.0120 0.2499; 0.2306 0.0072 0.7528; 0.2692 0.2403 0.0025; 0.2680 0.2464 0.5005; 0.2276 0.5041 0.7501; 0.2671 0.7426 0.9931; 0.2622 0.7411 0.4991; 0.5149 0.0058 0.0063; 0.5138 0.0142 0.4897; 0.4842 0.2404 0.7473; 0.5149 0.5055 0.9985; 0.4832 0.7394 0.2492; 0.7361 0.0086 0.2431; 0.7297 0.0029 0.7530; 0.7662 0.2383 0.9945; 0.7641 0.2404 0.4934; 0.7623 0.7438 0.4960", "Ta": "0.2309 0.5101 0.2494; 0.4823 0.7363 0.7408; 0.7303 0.5070 0.2453; 0.7331 0.5117 0.7501", "O": "0.1461 0.1488 0.1316; 0.1165 0.1473 0.3770; 0.1361 0.1447 0.6269; 0.1070 0.1359 0.8813; 0.0688 0.4124 0.1817; 0.1837 0.4140 0.4207; 0.0654 0.4041 0.6747; 0.1816 0.4074 0.9292; 0.1419 0.6423 0.1275; 0.1051 0.6412 0.3742; 0.1352 0.6410 0.6243; 0.1059 0.6408 0.8759; 0.0721 0.9104 0.1803; 0.1837 0.9098 0.4261; 0.0675 0.9075 0.6734; 0.1797 0.9052 0.9262; 0.4001 0.1269 0.1326; 0.3656 0.1134 0.3781; 0.3847 0.1014 0.6265; 0.3609 0.1031 0.8791; 0.3167 0.3581 0.1815; 0.4349 0.3517 0.4330; 0.3177 0.3411 0.6794; 0.4331 0.3416 0.9247; 0.3860 0.6064 0.1185; 0.3437 0.6185 0.3575; 0.4011 0.6086 0.6087; 0.3586 0.6071 0.8638; 0.3260 0.8525 0.1610; 0.4288 0.8443 0.4223; 0.3162 0.8315 0.6831; 0.4354 0.8359 0.9138; 0.6511 0.1296 0.1109; 0.6126 0.1521 0.3627; 0.6338 0.1390 0.6201; 0.6061 0.1372 0.8716; 0.5726 0.4038 0.1784; 0.6872 0.4118 0.4194; 0.5740 0.4082 0.6761; 0.6844 0.4094 0.9172; 0.6451 0.6385 0.1181; 0.6064 0.6344 0.3733; 0.6421 0.6415 0.6272; 0.5946 0.6298 0.8575; 0.5687 0.9054 0.1804; 0.6803 0.9121 0.4261; 0.5615 0.8947 0.6714; 0.6802 0.8972 0.9265; 0.8997 0.1077 0.1099; 0.8663 0.1057 0.3667; 0.8851 0.1103 0.6172; 0.8496 0.1184 0.8596; 0.8167 0.3470 0.1809; 0.9337 0.3381 0.4278; 0.8128 0.3523 0.6775; 0.9322 0.3463 0.9261; 0.8853 0.6005 0.1294; 0.8544 0.6024 0.3719; 0.8820 0.6037 0.6302; 0.8438 0.6195 0.8768; 0.8176 0.8385 0.1788; 0.9313 0.8388 0.4274; 0.8168 0.8435 0.6713; 0.9330 0.8524 0.9305"}}, "notes_on_the_results": {"doubts": ["The cell that is listed as tetragonal is so only on average. It has distorted with the cell's own period, and only 46% of the Hf and Zr that could have eight bonds keep them. An undistorted tetragonal phase would lie higher."]}, "run_times": ["one phase's search with PET-MAD, and its r²SCAN+rVV10 relaxations in our DFT code, 20 runs (96 atoms): 166 to 990 s each on 8 vCPUs (AMD EPYC).", "tighter r²SCAN+rVV10 relaxations of the phases in our DFT code, 14 runs (96 atoms): 65 to 183 s each on 8 vCPUs (AMD EPYC, Intel Xeon).", "r²SCAN+rVV10 single points in our DFT code, with a search for lower electronic states and Bader charges (96 atoms): 2,846 s on 16 vCPUs (Intel Xeon).", "the phases, bands and saddle relaxed again in r²SCAN, in our DFT code, with steps from PET-MAD (96 atoms): 1,927 s on 8 vCPUs (AMD EPYC).", "tighter r²SCAN relaxations of the phases in our DFT code (96 atoms): 507 s on 8 vCPUs (Intel Xeon).", "r²SCAN single points in our DFT code, with a search for lower electronic states (96 atoms): 294 s on 16 vCPUs (AMD EPYC).", "the phases, bands and saddle relaxed again in PBEsol, in our DFT code, with steps from PET-MAD (96 atoms): 2,142 s on 8 vCPUs (AMD EPYC).", "tighter PBEsol relaxations of the phases in our DFT code (96 atoms): 200 s on 8 vCPUs (AMD EPYC).", "PBEsol single points in our DFT code, with a search for lower electronic states (96 atoms): 162 s on 16 vCPUs (Intel Xeon).", "the phases, bands and saddle relaxed again in LDA, in our DFT code, with steps from PET-MAD (96 atoms): 3,252 s on 8 vCPUs (AMD EPYC).", "tighter LDA relaxations of the phases in our DFT code (96 atoms): 307 s on 8 vCPUs (Intel Xeon).", "LDA single points in our DFT code, with a search for lower electronic states (96 atoms): 139 s on 16 vCPUs (AMD EPYC).", "HSE06 single points in our DFT code, with a search for lower electronic states (96 atoms): 78 s on one H200.", "r²SCAN+rVV10 single points in our DFT code, with a search for lower electronic states, 3 runs (96 atoms): 99 to 177 s each on 16 vCPUs (AMD EPYC).", "HSE06 single points in our DFT code, with a search for lower electronic states, 3 runs (96 atoms): 16 to 111 s each on one H100."]}